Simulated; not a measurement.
{"formula": "Zr3SbSe8", "space_group": "R-3m", "property": "relaxed structure and formation energy", "method": {"name": "r²SCAN+rVV10", "program": "dft", "known_error": "On layered crystals in our tests, it missed measured formation enthalpies by 0.08 eV per atom and volumes by 1.9% on average. Its competing phases and elements may have used any of our builds. Put on one zero, their energies agreed within 0.13 meV per atom in nine of ten, but about one magnetic run in fifty ended in another state."}, "notes": ["A learned potential took the relaxation's first steps, and DFT finished it. No distortion of lower symmetry was looked for, except any that an order of spins or orbitals brings, so the crystal may be unstable against one.", "The values with spin–orbit coupling rest on a further run, with no atom moved. All the others leave it out.", "The hull is built from a list of measured and predicted phases of these elements, in the same method. Most of those were relaxed by a learned potential and then loosely by DFT, which in a few left the potential's cell as it was.", "In our tests the cohesive energies of 22 transition metals missed by 0.4 eV per atom on average, and a compound carries its elements' errors in proportion.", "The states at the Fermi level are averaged over about 0.1 eV.", "A label such as Se1 counts that element's sites, in the structure's order.", "Our list of phases has no other structure of this formula, so none was compared."], "structure": {"cell": {"a": 7.674, "c": 18.821}, "sites": [["Zr", "9d", 0.5, 0, 0.5], ["Sb", "3b", 0, 0, 0.5], ["Se", "6c", 0, 0, 0.249], ["Se", "18h", 0.1642, 0.8358, 0.0836]], "relaxed_in": "r²SCAN+rVV10", "before_relaxation": {"source": "a calculated one from the Alexandria database", "space_group": "C2/m", "cell": {"a": 13.373, "b": 7.729, "c": 8.281, "beta": 123.37}, "sites": [["Zr", "2a", 0, 0, 0], ["Zr", "4e", 0.25, 0.25, 0], ["Sb", "2b", 0, 0.5, 0], ["Se", "4i", 0.2441, 0, 0.227], ["Se", "4i", 0.2521, 0, 0.771], ["Se", "8j", 0.0068, 0.2452, 0.7711]]}}, "values": {"formation_energy_eV_per_atom": -1.198, "energy_above_hull_meV_per_atom": 51, "cohesive_energy_eV_per_atom": 4.73, "band_gap_eV": 0.0, "states_at_fermi_level_per_eV_per_atom": 0.19, "unenhanced_sommerfeld_coefficient_mJ_per_K2_per_mol_of_atoms": 0.44, "density_g_per_cm3": 5.33, "volume_Å3_per_atom": 26.67, "magnetic_order": "none", "formation_energy_with_spin_orbit_eV_per_atom": -1.196, "band_gap_with_spin_orbit_eV": 0.0, "states_at_fermi_level_with_spin_orbit_per_eV_per_atom": 0.2, "dimensions_of_bonding": 2, "is_polar": false, "nearest_neighbours_Å": {"Zr–Se": 2.7, "Sb–Se": 2.74}, "neighbours": {"Zr": "6 Se at 2.70 Å [ZrSe₆ octahedron]", "Sb": "6 Se at 2.74 Å [SbSe₆ octahedron]", "Se1": "3 Zr at 2.70 Å", "Se2": "2 Zr at 2.70 Å and 1 Sb at 2.74 Å"}, "shortest_distances_of_other_pairs_Å": {"Zr–Zr": 3.84, "Zr–Sb": 3.84}, "lowest_mixture_of_other_formulas": [{"formula": "ZrSe2", "space_group": "P-3m1", "share_of_atoms": 0.625, "formation_energy_eV_per_atom": -1.57, "structure_is_from": "the Materials Project"}, {"formula": "Sb2Se3", "space_group": "Pnma", "share_of_atoms": 0.208, "formation_energy_eV_per_atom": -0.289, "structure_is_from": "the Materials Project"}, {"formula": "ZrSe3", "space_group": "P2_1/m", "share_of_atoms": 0.167, "formation_energy_eV_per_atom": -1.243, "structure_is_from": "the Materials Project"}], "energy_above_that_mixture_meV_per_atom": 51}, "notes_on_the_results": {"notes": ["The crystal's relaxation began in space group C2/m with 12 atoms in the primitive cell, and ended within 0.03 Å of the higher symmetry of space group R-3m.", "Through its 6 Se, Zr shares edges with 4 Zr and 2 Sb. Through its 6 Se, Sb shares edges with 6 Zr.", "The strongest bonds, judged by their lengths, form layers, and the shortest contact between those is Se–Se at 3.83 Å.", "The formation energy is relative to ω-Zr (lower in r²SCAN+rVV10 than its usual form), rhombohedral Sb and trigonal Se.", "No lower state came from starting with parallel spins.", "Its Fermi level lies about 0.3 eV below a gap of about 0.5 eV, with 1 hole between them for every 12 atoms."]}, "run_times": {"relaxation_and_ground_state": ["The learned potential PET-MAD, first guess at the structure, which DFT may not use (12 atoms): 12 s on 4 vCPUs (Intel Xeon).", "r²SCAN+rVV10 single point (12 atoms, 3×3×3 k-mesh, spin-polarised): 21 s on 4 vCPUs (AMD EPYC).", "r²SCAN+rVV10 single point, 3 runs (12 atoms, 120 k-points, light settings): from 7 s to 13 s (spin-polarised) on 16 vCPUs (AMD EPYC), summing to 32 s.", "r²SCAN+rVV10 relaxation, 2 runs (12 atoms): 18 s (5×5×5 k-mesh, 7 steps) and 24 s (300 k-points, 3 steps) on 16 vCPUs (AMD EPYC).", "r²SCAN+rVV10 single point with band energies (12 atoms, 5×5×5 k-mesh, bands at 239 k-points): 17 s on 16 vCPUs (AMD EPYC).", "r²SCAN+rVV10 single point with density of states (12 atoms, 4×4×4 k-mesh, 8×8×8 k-mesh for the density of states): 16 s on 16 vCPUs (AMD EPYC).", "r²SCAN+rVV10+SOC single point with density of states (12 atoms, 4×4×4 k-mesh, 8×8×8 k-mesh for the density of states): 57 s on 16 vCPUs (AMD EPYC).", "Together these used 46 vCPU-minutes."]}}